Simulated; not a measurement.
{"formula": "Ba3HfF10", "space_group": "Cmcm", "property": "point defect", "of": {"defect": "Nb on Hf's site"}, "method": {"name": "r²SCAN supercell at one k-point, searched from several starting structures in PBEsol, relaxed in VASP, given its energies by single points in our DFT code, corrected for its size, and set against HSE06's band edges", "program": "VASP 6.6.1 for the supercells' structures, with our DFT code for their energies, our DFT code for the band edges and the permittivity, and pydefect 0.10.1 for the correction", "known_error": "Twenty donors' levels were 0.15 eV from measured ones on average, but the seven deeper than 0.1 eV were 0.4 off and the worst 1.4; formation energies were 0.5 eV off for Schottky and Frenkel pairs, nearly all in halides, and a like calculation of neutral oxygen vacancies was 0.8 eV off. All those tests but the oxygen vacancies' had VASP's energies for the supercells, and not our DFT code's. The cells weren't relaxed again in our DFT code, which would usually change the energies only slightly. A capture's relaxation and emission peak are more sensitive to that."}, "notes": ["Charges from +1 to −1 were calculated, in a supercell of 56 atoms whose images lie 10.6 Å apart. There, at one mean-value k-point, away from Γ, VASP relaxed twelve defect structures with PBEsol, and then, with r²SCAN, the best at each charge that the defect held. A relaxation stops, often at its first step in the second functional, once it is predicted to gain under 4 meV more in the first or 8 meV in the second, and that gain is counted. One that runs out of steps may have up to 50 meV left. The size correction (after Kumagai and Oba) uses a static permittivity of 8.1 to 13.9 by axis.", "Where Nb has a partly filled d or f shell, its levels are less sure, since r²SCAN misplaces such a shell.", "The remaining notes are on the crystal's structure and ground state.", "The gap of a halide in r²SCAN is typically 25 to 35% too narrow, by our tests."], "caution": "Some of these results are doubtful; see the notes after them.", "values": {"host_band_gap_eV": 8.95, "stable_charges": [1, 0, -1], "transition_levels": [{"charges": "+1/0", "above_valence_band_eV": 5.2, "below_conduction_band_eV": 3.75}, {"charges": "0/-1", "above_valence_band_eV": 7.5, "below_conduction_band_eV": 1.45}], "formation_energy_with_fermi_level_at_valence_band_top_eV": {"+1": -5.26, "0": -0.06, "-1": 7.44}, "formation_energy_with_fermi_level_in_mid_gap_eV": -0.78, "growth_for_these_energies": {"favours_the_defect": "most", "chemical_potentials_from_elements_at_0_K_eV": {"Nb": 0.0, "Hf": -3.9}, "in_equilibrium_with": ["solid BaF₂ from the Materials Project", "solid Ba₂HfF₈ (structure by analogy)", "solid Ba₃NbF₁₀ (structure by analogy)"]}, "unpaired_electrons": {"+1": 0, "0": 1, "-1": 2}, "capture_of_a_carrier": {"charge_before": 0, "captures": "hole", "zero_phonon_line_eV": 5.2, "relaxation_energy_eV": null, "mean_phonon_energy_meV": null, "huang_rhys_factor": null, "classical_barrier_to_nonradiative_capture_eV": null, "emission_peak_if_radiative_eV": null, "emission_width_at_300_K_eV": null}}, "structure": {"cell": {"a": 10.964, "b": 13.302, "c": 6.084}, "sites": [["Ba", "4c", 0, 0.1117, 0.25], ["Ba", "8g", 0.2133, 0.3884, 0.25], ["Hf", "4c", 0, 0.68, 0.25], ["F", "8e", 0.1387, 0, 0], ["F", "8f", 0, 0.3976, 0.0394], ["F", "8g", 0.1621, 0.5961, 0.25], ["F", "16h", 0.1165, 0.2315, 0.5412]], "relaxed_in": "r²SCAN", "starting_structure": "a guess, made by putting other elements into another crystal's structure, and relaxing or resizing it with learned potentials"}, "ground_state": {"method": "r²SCAN", "program": "our DFT code", "energy_above_hull_meV_per_atom": 4, "magnetic_order": "none"}, "notes_on_the_results": {"notes": ["Aligned by the mean electrostatic potential, HSE06's valence-band top lies 1.06 eV below r²SCAN's, and its conduction-band bottom 0.57 eV above r²SCAN's, whose gap is 7.33 eV with the supercell's settings. These values leave out spin–orbit coupling, which hardly changes the ground state's gap. Unless it is said below, a deep level stays put while those edges move, so its depth changes by that edge's shift.", "The formation energies and levels are from single points in our DFT code with r²SCAN, at the same k-point, on the structures that VASP relaxed: the perfect cell's and the defect's at charges of +1, 0 and −1. The elements' energies are our DFT code's too, as the chemical potentials are. The structures, the spins, the orbitals that decide which states count and the relaxation that follows a capture are VASP's. So are r²SCAN's own gap and band edges above, and the energy by which the perfect crystal traps a carrier, which therefore compares only roughly with the energies here.", "At a charge of +1, it has 8 F at 1.98 to 2.07 Å, where Hf had 8 F at 2.04 to 2.15 Å. At a charge of 0, with one unpaired electron and 96% of the atoms' spin on one Nb, it has 8 F at 2.03 to 2.15 Å, where Hf had 8 F at 2.04 to 2.15 Å. At a charge of −1, with two unpaired electrons and 94% of the atoms' spin on one Nb, it has 8 F at 2.08 to 2.36 Å, where Hf had 8 F at 2.04 to 2.15 Å.", "These energies put the crystal 4 meV per atom above its competing phases of other formulas, which is within the functional's error, so it is taken as level with them, which narrows the chemical potentials' range or fixes them.", "At a charge of 0 the defect can capture a hole from the valence-band top, which frees 5.20 eV. The energy that the atoms then give to phonons is too sensitive to the small forces that were left on the initial structure, so it isn't given, and nor is what follows from it. Any error in HSE06's gap passes into these energies. Transitions within Nb's own d or f shells weren't calculated. The hole is taken from its band's edge, though by this method it first traps itself in this crystal, by 1.91 eV, which would lower the zero-phonon line by as much.", "F₂ is taken as no richer than at 1000 K and 1 bar, and all else is at 0 K. With the Fermi level less than 5.26 eV above the valence-band top, or less than 1.51 eV below the conduction-band bottom, its energy is below zero, so it would form until it had pushed the Fermi level back. When neutral it costs about nothing, so it mixes freely with the host.", "By this method, the last electron at a charge of −1 is bound hardly more deeply, if at all, than one that traps itself in the perfect crystal, which gains 1.39 eV with its self-interaction avoided. So it may belong or pass to the host, and that charge may not be stable. Each charge's spin was chosen at a k-point that splits degenerate levels, and in PBEsol unless another came close there, so a higher one may be the true one. Only the nearest neighbours are listed, so longer bonds may be left out. HSE06 often makes so wide a gap too narrow, by a few tenths of an eV or, in the widest, by over 2 eV, so levels may lie further from one edge or both than is given, and one just inside the true gap may be missed. The edges' error also passes into the formation energies of charged states, and of those with a shallow or localised carrier."]}, "run_times": {"this_property": ["Our DFT code, r²SCAN single point (28 atoms, 24 k-points): 13 s on 4 vCPUs (AMD EPYC).", "Our DFT code, HSE06 single point with band energies (28 atoms, 3×3×3 k-mesh, bands at 1 k-point): 2.8 min on 16 vCPUs (AMD EPYC).", "Our DFT code, r²SCAN single point with band energies (28 atoms, 54 k-points, bands at 4 k-points): 26 s on 4 vCPUs (AMD EPYC).", "Our DFT code, r²SCAN DFPT Γ-point phonons, permittivity and Born charges with their ground state (28 atoms, 24 k-points, further k-points of its own for the field's response): 64 s on 16 vCPUs (AMD EPYC).", "pydefect, finite-size charge corrections, 13 runs: 2 to 3 s each on 4 vCPUs (AMD EPYC), summing to 33 s.", "Our DFT code, r²SCAN single point, 4 runs (56 atoms, 1 k-point): from 15 s (charged cell) to 79 s (spin-polarised, charged cell) on 4 vCPUs (Intel Xeon), summing to 2.9 min.", "Its runs, timed or not, include those on the perfect crystal, and any on an element, but not those behind its hull of competing phases."]}}